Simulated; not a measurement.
{"material": "RuO₂ on c-BN(110)", "family": "contacts to nitride semiconductors", "design": {"semiconductor": "c-BN", "face": "(110)", "contact": "RuO2"}, "name": "RuO₂ on c-BN(110)", "semiconductor": "c-BN", "semiconductor_face": "(110)", "contact": "RuO2", "contact_structure": "rutile type", "contact_space_group": "P4_2/mnm", "spin": "none, so any magnetic order is left out", "terminating_element": null, "segregated_element": null, "method": "Periodic cells of alternating semiconductor and contact, each with two interfaces and its own orientation of the contact, which takes the strain. The learned potential PET-MAD chose each cell's endings and arrangement. Our DFT code then relaxed all but the semiconductor's middle in r²SCAN (PAW, 480 eV). A barrier joins r²SCAN's Fermi level to the bulk's HSE06 band edges through the electrostatic potential in that middle, with spin–orbit coupling in the valence edge. It and the interface energy are means of the cell's two interfaces. The interface energy is against the bulk semiconductor and the strained contact, whose strain energy is the learned potential's, at the chemical potentials given, which are in the middle of any range that is left free, and against the pure element for any added atoms. That with no reservoir has each cell at the potentials that favour it least, of those that the two crystals allow. A relaxation has settled once its forces are under 0.12 eV/Å and the next step promises under 0.03 eV, or once they are under 0.35 eV/Å and two steps have gained under 0.03 eV.", "check_against_measurements": {"summary": "This method failed its comparison with measurements on such contacts. Against published electron barriers of 13 contacts on GaN and AlN, it was 1.16 eV off (root mean square), though studies of n-type and p-type layers differ by more than that among themselves. Within one study, the difference between two contacts was 1.00 eV off, which is worse than the 0.42 eV of predicting none. AlGaN₂, BN, most compounds and interface energies are unchecked. That comparison came before the search was made to favour stoichiometric faces, and a rerun of most of its cases was still worse than predicting none. The calculated gaps of GaN and AlN are 3.15 and 5.61 eV, against a measured 3.43 (Liu et al., MRS Proceedings) and 6.02 (Physical Review B 82, 075208, 2010). So these values are this method's, and aren't known to be a real contact's.", "properties": {}}, "notes": ["every interface is clean and at 0 K; the search lets the outer 3 to 4 Å of each crystal mix, which for a reactive metal can take up most or all of the contact, as that may be only 11 Å thick", "the search is short and can miss the lowest arrangement, and the barriers have no image lowering or band bending", "the k-mesh is shifted to leave out the zone's centre, so states at a band's very edge aren't sampled; a negative barrier means that the Fermi level lies in the band, and its size is rough", "VASP supplied the band edges' small steps from the k-mesh to the true extrema, and the spin–orbit shift", "in choosing the cells, any more or less N than a stoichiometric face has was priced at whichever end of the semiconductor's range of chemical potentials favours it least"], "caution": "Some of these results are doubtful; see the notes after them.", "electron_barrier_eV": 4.0, "hole_barrier_eV": 1.78, "hse06_band_gap_eV": 5.78, "interface_energy_J_per_m2": -0.88, "interface_energy_with_no_reservoir_J_per_m2": 1.68, "values_are": "means over the cells", "cells_without_a_result": 0, "barrier_standard_error_eV": 0.4, "barrier_standard_error_is": "from the difference between a cell's two interfaces", "chemical_potentials_against_the_elements_eV": {"B": -1.32, "N": -1.32, "Ru": -1.77, "O": -0.89}, "cells": [{"contact_face": "(100)", "contact_strains_percent": [0.7, -1.2], "area_angstrom2": 27.7, "formula": "B44N40O24Ru10", "electron_barrier_eV": 4.0, "hole_barrier_eV": 1.78, "interface_energy_J_per_m2": -0.88, "rough_electron_barriers_at_the_semiconductors_upper_and_lower_faces_from_the_field_in_its_middle_eV": [4.4, 3.61], "k_mesh": [6, 4, 1], "largest_force_eV_per_angstrom": 0.277, "relaxation_settled": true, "thickest_mixed_layer_angstrom": 1.5, "contact_atoms": 34, "contact_atoms_over_3.6_angstrom_from_the_semiconductors": 15, "structure_from_the_learned_potential": {"lattice_angstrom": [[2.555, 3.613, 0.0], [-5.11, 3.613, 0.0], [0.492, 2.11, 30.652]], "species": ["O", "O", "O", "O", "Ru", "Ru", "B", "O", "O", "O", "N", "B", "B", "N", "B", "O", "B", "B", "N", "N", "N", "B", "N", "B", "B", "N", "B", "N", "B", "B", "N", "N", "B", "N", "N", "N", "N", "B", "B", "B", "N", "N", "N", "B", "B", "B", "N", "N", "N", "B", "B", "B", "N", "N", "N", "B", "B", "B", "N", "N", "N", "B", "B", "B", "N", "N", "N", "B", "B", "B", "N", "N", "B", "B", "N", "B", "N", "N", "N", "B", "B", "B", "B", "N", "N", "B", "N", "B", "O", "N", "N", "B", "B", "B", "B", "O", "O", "O", "Ru", "Ru", "O", "O", "O", "O", "Ru", "Ru", "O", "O", "O", "O", "Ru", "Ru", "O", "O", "O", "O", "Ru", "Ru"], "cartesian_positions_angstrom": [[-4.067, 4.387, -12.167], [-1.555, 2.472, -12.105], [1.137, 3.663, -11.465], [-1.657, 5.203, -11.03], [-3.673, 5.567, -10.701], [-1.197, 1.712, -10.363], [-1.338, 5.636, -9.687], [-2.71, 2.885, -9.549], [0.035, 2.872, -9.536], [-2.469, 6.492, -9.39], [-1.296, 4.55, -8.378], [0.025, 3.664, -8.324], [-2.547, 3.64, -8.311], [-1.261, 0.906, -8.299], [-0.042, 0.04, -8.221], [-3.83, 4.482, -8.161], [-1.27, 1.812, -7.056], [-1.27, 5.423, -7.047], [-2.548, 2.721, -7.044], [0.003, 2.717, -7.038], [-2.556, 6.316, -6.989], [1.275, 1.822, -6.983], [-1.265, 4.521, -5.765], [0.01, 3.616, -5.749], [-2.548, 3.621, -5.747], [-1.273, 0.906, -5.75], [0.004, 0.004, -5.72], [-3.832, 4.53, -5.729], [-1.273, 5.424, -4.469], [-1.27, 1.808, -4.472], [-2.548, 2.713, -4.479], [0.006, 2.714, -4.472], [1.282, 1.81, -4.454], [-2.555, 6.327, -4.461], [-1.278, 4.517, -3.194], [-3.832, 4.517, -3.194], [-1.278, 0.903, -3.194], [-2.555, 3.613, -3.194], [-5.11, 3.613, -3.194], [0.0, 3.613, -3.194], [-2.555, 2.71, -1.916], [-2.555, 6.323, -1.916], [0.0, 2.71, -1.916], [-1.278, 5.42, -1.916], [1.278, 1.807, -1.916], [-1.278, 1.807, -1.916], [-1.278, 4.517, -0.639], [-3.832, 4.517, -0.639], [-1.278, 0.903, -0.639], [-2.555, 3.613, -0.639], [0.0, 0.0, -0.639], [0.0, 3.613, -0.639], [-2.555, 2.71, 0.639], [-2.555, 6.323, 0.639], [0.0, 2.71, 0.639], [-1.278, 5.42, 0.639], [-3.832, 5.42, 0.639], [-1.278, 1.807, 0.639], [-1.278, 4.517, 1.916], [-3.832, 4.517, 1.916], [-1.278, 0.903, 1.916], [-2.555, 3.613, 1.916], [-5.11, 3.613, 1.916], [0.0, 3.613, 1.916], [-2.555, 2.71, 3.194], [-2.555, 6.323, 3.194], [0.0, 2.71, 3.194], [-1.278, 5.42, 3.194], [1.278, 1.807, 3.194], [-1.278, 1.807, 3.194], [-1.282, 4.519, 4.467], [-3.831, 4.517, 4.464], [-0.002, 0.006, 4.464], [-2.554, 3.611, 4.466], [-1.277, 0.908, 4.476], [0.003, 3.614, 4.473], [-2.553, 2.705, 5.733], [-2.56, 6.332, 5.736], [0.0, 2.713, 5.728], [-1.278, 5.424, 5.741], [1.27, 1.818, 5.733], [-1.27, 1.811, 5.77], [-2.564, 3.622, 6.979], [-3.835, 4.501, 6.994], [-1.285, 4.521, 7.013], [-0.012, 0.021, 7.006], [-1.275, 0.907, 7.068], [0.018, 3.614, 7.062], [-2.562, 6.282, 8.187], [0.037, 2.695, 8.223], [-2.59, 2.758, 8.266], [-1.291, 5.419, 8.268], [1.217, 1.848, 8.287], [-1.224, 1.938, 8.378], [-2.598, 3.751, 9.467], [-1.422, 4.617, 9.489], [-3.762, 4.593, 9.511], [-1.334, 1.44, 9.743], [-0.203, 0.378, 10.866], [-2.954, 2.088, 10.986], [0.588, 4.034, 11.741], [-2.059, 6.012, 11.831], [0.521, 1.404, 12.258], [-2.046, 3.195, 12.267], [-0.277, 2.993, 13.151], [-2.831, 4.794, 13.164], [1.492, 2.781, 14.034], [-1.055, 4.593, 14.019], [-1.045, 1.886, 14.553], [-3.603, 3.689, 14.554], [-0.266, 0.267, 15.422], [-2.83, 2.086, 15.423], [0.505, 4.084, 16.218], [-2.052, 5.868, 16.3], [0.52, 1.354, 16.825], [-2.083, 3.185, 16.842], [-0.239, 3.012, 17.608], [-2.816, 4.815, 17.714]]}, "structure_relaxed_in_r2scan": {"lattice_angstrom": [[2.555, 3.613, 0.0], [-5.11, 3.613, 0.0], [0.412, 2.07, 30.665]], "species": ["O", "O", "O", "O", "Ru", "Ru", "B", "O", "O", "O", "N", "B", "B", "N", "B", "O", "B", "B", "N", "N", "N", "B", "N", "B", "B", "N", "B", "N", "B", "B", "N", "N", "B", "N", "N", "N", "N", "B", "B", "B", "N", "N", "N", "B", "B", "B", "N", "N", "N", "B", "B", "B", "N", "N", "N", "B", "B", "B", "N", "N", "N", "B", "B", "B", "N", "N", "N", "B", "B", "B", "N", "N", "B", "B", "N", "B", "N", "N", "N", "B", "B", "B", "B", "N", "N", "B", "N", "B", "O", "N", "N", "B", "B", "B", "B", "O", "O", "O", "Ru", "Ru", "O", "O", "O", "O", "Ru", "Ru", "O", "O", "O", "O", "Ru", "Ru", "O", "O", "O", "O", "Ru", "Ru"], "cartesian_positions_angstrom": [[-4.013, 4.377, -12.201], [-1.487, 2.362, -12.144], [1.259, 3.679, -11.439], [-1.609, 5.2, -11.025], [-3.662, 5.543, -10.688], [-1.264, 1.652, -10.334], [-1.334, 5.628, -9.673], [-2.702, 2.887, -9.55], [0.012, 2.865, -9.59], [-2.458, 6.484, -9.39], [-1.294, 4.545, -8.373], [0.014, 3.635, -8.331], [-2.548, 3.64, -8.303], [-1.268, 0.875, -8.293], [-0.042, 0.021, -8.215], [-3.835, 4.486, -8.164], [-1.282, 1.805, -7.057], [-1.275, 5.417, -7.045], [-2.555, 2.715, -7.046], [-0.003, 2.698, -7.048], [-2.558, 6.308, -6.992], [1.273, 1.816, -6.982], [-1.276, 4.51, -5.764], [-0.001, 3.608, -5.758], [-2.554, 3.61, -5.75], [-1.28, 0.9, -5.749], [-0.008, -0.008, -5.722], [-3.84, 4.513, -5.731], [-1.274, 5.416, -4.474], [-1.282, 1.806, -4.472], [-2.557, 2.712, -4.476], [-0.006, 2.711, -4.475], [1.27, 1.804, -4.46], [-2.556, 6.314, -4.459], [-1.278, 4.517, -3.194], [-3.832, 4.517, -3.194], [-1.278, 0.903, -3.194], [-2.555, 3.613, -3.194], [-5.11, 3.613, -3.194], [0.0, 3.613, -3.194], [-2.555, 2.71, -1.916], [-2.555, 6.323, -1.916], [0.0, 2.71, -1.916], [-1.278, 5.42, -1.916], [1.278, 1.807, -1.916], [-1.278, 1.807, -1.916], [-1.278, 4.517, -0.639], [-3.832, 4.517, -0.639], [-1.278, 0.903, -0.639], [-2.555, 3.613, -0.639], [0.0, 0.0, -0.639], [0.0, 3.613, -0.639], [-2.555, 2.71, 0.639], [-2.555, 6.323, 0.639], [0.0, 2.71, 0.639], [-1.278, 5.42, 0.639], [-3.832, 5.42, 0.639], [-1.278, 1.807, 0.639], [-1.278, 4.517, 1.916], [-3.832, 4.517, 1.916], [-1.278, 0.903, 1.916], [-2.555, 3.613, 1.916], [-5.11, 3.613, 1.916], [0.0, 3.613, 1.916], [-2.555, 2.71, 3.194], [-2.555, 6.323, 3.194], [0.0, 2.71, 3.194], [-1.278, 5.42, 3.194], [1.278, 1.807, 3.194], [-1.278, 1.807, 3.194], [-1.276, 4.52, 4.468], [-3.828, 4.515, 4.468], [-0.002, 0.004, 4.468], [-2.55, 3.612, 4.469], [-1.279, 0.903, 4.476], [0.0, 3.61, 4.476], [-2.55, 2.708, 5.744], [-2.559, 6.329, 5.743], [0.004, 2.714, 5.739], [-1.275, 5.42, 5.746], [1.269, 1.811, 5.742], [-1.265, 1.807, 5.771], [-2.56, 3.626, 6.996], [-3.836, 4.506, 7.02], [-1.277, 4.52, 7.021], [-0.013, 0.02, 7.013], [-1.27, 0.907, 7.081], [0.025, 3.612, 7.07], [-2.57, 6.279, 8.21], [0.035, 2.701, 8.251], [-2.583, 2.746, 8.289], [-1.289, 5.418, 8.265], [1.209, 1.84, 8.289], [-1.223, 1.926, 8.384], [-2.6, 3.754, 9.454], [-1.422, 4.6, 9.479], [-3.751, 4.591, 9.516], [-1.314, 1.47, 9.79], [-0.175, 0.272, 10.817], [-2.943, 2.023, 10.983], [0.575, 3.95, 11.728], [-2.055, 5.885, 11.82], [0.516, 1.339, 12.238], [-2.036, 3.118, 12.268], [-0.27, 2.936, 13.114], [-2.844, 4.72, 13.136], [1.497, 2.715, 14.004], [-1.055, 4.538, 13.996], [-1.042, 1.842, 14.533], [-3.623, 3.619, 14.526], [-0.285, 0.201, 15.396], [-2.839, 2.035, 15.399], [0.482, 4.026, 16.174], [-2.068, 5.805, 16.271], [0.502, 1.276, 16.79], [-2.09, 3.119, 16.825], [-0.235, 2.944, 17.529], [-2.828, 4.748, 17.694]]}}], "notes_on_the_results": {"notes": ["in cell 1 one or more of the contact's atoms have at least four N neighbours, as in their nitride, which the mixed layer's thickness can miss; the barrier is that of this reacted interface", "in its cell the two crystals have mixed, so the interface isn't abrupt: the barrier there is that of the mixed layer found, and not of the contact's own crystal and face, and the interface energy includes the heat of that reaction, as far as this thin cell and short search let it go", "the search could add or remove atoms at the chemical potentials given, as if from a reservoir, and the interface energy includes what that gained; had the two crystals been their only source, with pure elements left over, the same cells would give 1.68 J/m², or less if those elements reacted in turn"]}, "run_times": ["structure search with the learned potential PET-MAD (118 atoms): 923 s on 16 vCPUs (AMD EPYC).", "r²SCAN relaxation in our DFT code (118 atoms): 101 s on 16 vCPUs (AMD EPYC).", "r²SCAN single point in our DFT code (118 atoms): 128 s on 16 vCPUs (AMD EPYC)."]}